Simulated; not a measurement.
{"formula": "SrAuCd", "space_group": "Pnma", "property": "optical response and colour of a metal", "method": {"name": "r²SCAN", "program": "dft", "known_error": "In our tests on 21 metals, its reflectance near 633 nm missed the measured one by 4 percentage points in the median, but by 19 to 28 in copper, TiN and AuAl₂, and in an earlier test by 38 in VN."}, "notes": ["The spectrum is that of independent particles, without local fields or spin–orbit coupling. The free electrons' damping isn't calculated, but taken as 0.1 eV. The transitions between bands are smeared by 0.1 eV, and their lifetimes, which would smooth peaks and dips, are left out.", "A reflectance is a flat surface's at normal incidence, and the colour is that of its mirror reflection in daylight. They and ε are means over polarisations. The film is free-standing and has that mean ε, and the sunlight is AM1.5G. The sphere is far smaller than the wavelength, and a value for a range is a mean over photon energy. The dip is the lowest clear local minimum from 390 to 750 nm, and its place is only rough.", "r²SCAN puts the filled d bands of Au too high, so any transitions from them begin too low, in a true metal by some tenths of an eV.", "The lowest plasmon is taken as the first energy at which ε₁ rises through zero with an ε₂ under 2, or under 5 if that zero is sharp. The strongest peak of energy loss can lie far higher."], "structure": {"cell": {"a": 7.711, "b": 4.547, "c": 8.925}, "sites": [["Sr", "4c", 0.0373, 0.25, 0.1843], ["Au", "4c", 0.2628, 0.25, 0.8774], ["Cd", "4c", 0.1438, 0.25, 0.5622]], "relaxed_in": "r²SCAN", "starting_structure": "a calculated one from the Materials Project"}, "values": {"unscreened_plasma_energy_of_free_electrons_eV": 4.0, "least_unscreened_plasma_energy_over_polarisations_eV": 3.66, "polarisation_of_plasmon_and_onset": "along b", "lowest_plasmon_eV": 7.64, "interband_onset_eV": null, "reflectance_percent": {"450 nm": 57, "550 nm": 60, "633 nm": 60, "650 nm": 59}, "permittivity_at_633_nm": {"ε1": -6.9, "ε2": 16}, "dip_in_reflectance": {"wavelength_nm": 490, "reflectance_percent": 54}, "interband_ε2": {"0.5 eV": 65, "0.75 eV": 44, "1 eV": 31, "1.25 eV": 22, "1.5 eV": 17, "2 eV": 15, "3 eV": 6.5, "5 eV": 4.1}, "plasmonic_quality_−ε1/ε2_at_633_nm": 0.42, "colour_CIELAB": {"L*": 81, "a*": 1, "b*": 2, "C*": 2}, "sunlight_absorbed_by_an_opaque_piece_percent": 37, "daylight_through_a_10_nm_film_percent": 32, "width_of_hyperbolic_range_eV": 0.0, "absorption_of_a_small_sphere_in_water_um2_per_um3": {"400 to 700 nm": 25, "700 to 1350 nm": 6.5}, "mean_interband_ε2_from_800_to_2500_nm": 33}, "ground_state": {"method": "r²SCAN", "program": "dft", "energy_above_hull_meV_per_atom": 0, "magnetic_order": "none"}, "notes_on_the_results": {"notes": ["The free electrons' plasma energy is 4.00 eV (3.7 along a, 4.4 along b and 3.9 along c). The plasmon is given for light polarised along b, where the crystal conducts best. That polarisation's ε₁ first rises through zero at 4.75 eV, but with an ε₂ of 3.7 that is too damped to count as a plasmon. With such a loss a zero counts only if its width is under a fifth of its energy, and this one's width is 3.80 eV. The lowest zero that is sharp, or has little loss, is the plasmon at 7.64 eV. By axis, the lowest plasmons are: 7.69 eV (a zero at 4.82 eV is too damped) along a, 7.64 eV (a zero at 4.75 eV is too damped) along b and 7.71 eV (a zero at 4.85 eV is too damped) along c.", "Up to 8 eV, the mean ε₂ of the transitions between bands has a local peak of 4.4 at 5.2 eV. For light polarised along b, the ε₂ of the transitions between bands is already over 1 at 0.3 eV, the lowest energy that is looked at, so no onset is given. A clear window, in which it stays under 1 just above the plasmon, is looked for only where the plasmon lies under 5 eV.", "At 633 nm, depending on the polarisation, it reflects 58% along a, 60% along b and 63% along c, a contrast of 5 points.", "Between 0.5 and 5 eV, a small sphere of it in water absorbs with its most prominent peak at 3.89 eV, where its cross-section for each volume is 94 μm² per μm³ and ε is −2.5 + 3.2i for the polarisation that absorbs most. The sphere's plasmon needs ε₁ near −3.5 and a small ε₂.", "From 4.76 eV to 4.84 eV, ε₁ is negative for one polarisation and positive for another, and that is the widest of several such stretches. But to count as hyperbolic it has to be larger in size than ε₂ in both, and no such range is 0.05 eV wide. Within that stretch it comes nearest at 4.79 eV, where ε is −0.04 + 4.0i along a, 0.07 + 3.8i along b and −0.05 + 3.4i along c."]}, "run_times": {"this_property": ["r²SCAN single point with independent-particle optics (12 atoms, 200 k-points, 106 empty bands): 50 min on 4 vCPUs (AMD EPYC)."]}}